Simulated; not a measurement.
{"formula": "AgGaS2", "space_group": "I-42d", "property": "relaxed structure and ground state", "method": {"name": "rVV10", "program": "VASP 6.6.1", "in_general": "The crystal is relaxed with density functional theory in VASP, a plane-wave PAW code, using rVV10, a nonlocal van der Waals functional, with spin. DFT starts from a learned potential's guess (PET-MAD or PET-OMat) where that lies near the starting structure, and from the starting structure too where the guess goes far. A few collinear magnetic orders are tried wherever a moment survives, and the relaxation keeps the starting symmetry unless such an order lowers it. All this is at 0 K, for perfectly ordered crystals, without zero-point energy, spin–orbit coupling or a Hubbard U. VASP gives the energies, forces and stresses, and our own optimiser moves the atoms and the cell, with the stress corrected for the finite cutoff."}, "structure": {"cell": {"a": 5.816, "c": 10.57}, "sites": [["Ag", "4a", 0, 0, 0], ["Ga", "4b", 0, 0, 0.5], ["S", "8d", 0.2864, 0.25, 0.125]], "relaxed_in": "rVV10", "starting_structure": "a measured one from the Crystallography Open Database", "before_relaxation": {"space_group": "I-42d", "cell": {"a": 5.743, "c": 10.26}, "sites": [["Ag", "4a", 0, 0, 0], ["Ga", "4b", 0, 0, 0.5], ["S", "8d", 0.28, 0.25, 0.125]]}}, "values": {"volume_Å3_per_atom": 22.35, "density_g_per_cm3": 4.49, "formation_energy_eV_per_atom": -0.527, "band_gap_eV": 0.72, "least_direct_gap_eV": 0.72, "magnetic_order": "none"}, "measured": ["Measured at an unlisted temperature: a = 5.743 Å and c = 10.260 Å (Hahn et al., Zeitschrift für anorganische und allgemeine Chemie, 1953; COD 1509348). The relaxed volume is 5.7% larger. In the measured cell, the relaxed fractional coordinates put every atom within 0.04 Å of its measured place."], "notes_on_the_results": {"notes": ["Relaxed AgGaS₂: space group I-42d, 8 atoms in the primitive cell, 22.35 Å³ per atom, 4.49 g/cm³", "Neighbours: Ag has 4 S at 2.58 Å [AgS₄ tetrahedron, angles 105 to 118°]. Ga has 4 S at 2.32 Å [GaS₄ tetrahedron]. S has 2 Ga at 2.32 Å (115° apart) and 2 Ag at 2.58 Å. The shortest Ag–Ag distance is 3.93 Å, Ag–Ga 3.93 Å and Ga–Ga 3.93 Å.", "Formation energy: −0.527 eV per atom, from fcc Ag (space group Fm-3m), α-Ga (space group Cmce) and orthorhombic S₈ (space group Fddd).", "Magnetism: no moments survive from a start with parallel spins.", "Band gap (rVV10): 0.72 eV, direct, at Γ."]}, "run_times": {"this_calculation": ["VASP, rVV10 single point, 3 runs (8 atoms): from 38 s (128 k-points) to 44 s (32 k-points, spin-polarised, light settings) on 16 vCPUs (AMD EPYC), summing to 2.0 min.", "The learned potential PET-OMat, finite-difference Hessian to precondition DFT's relaxation (8 atoms): 13 s on 4 vCPUs (AMD EPYC).", "VASP, rVV10 relaxation (8 atoms, 75 k-points, 3 steps): 72 s on 16 vCPUs (AMD EPYC).", "VASP, rVV10 single point with band energies (8 atoms, 5×5×5 k-mesh, bands at 97 k-points): 1.7 min on 16 vCPUs (AMD EPYC).", "Together these used 79 vCPU-minutes."]}}